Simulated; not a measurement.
{"series": "on bare amorphous InGaZnO₄: AlL₃ dissociates at its bond to L", "what_changes": "the ligand L", "about": "These values are gathered from the members' own records, and the series may have further members that aren't given here. A pair of members is compared in the methods that have both. The methods disagree on it if two put it in opposite orders, each by more than any stated margin, and it's otherwise too close to tell if one is within that margin. Signs are counted likewise. A percentage is null where the mean size is within the margin. Agreement between methods doesn't show that they're right.", "quantities": [{"quantity": "the adsorption energy, in eV", "methods_and_checks": ["Plane-wave PAW DFT on slabs in VASP 6.6.1, with no zero-point terms. A learned potential proposed the structures, r²SCAN+rVV10 converged them, and any other method is a single point on those. This sort of step missed our check against measurements. Against 2 measured activation energies of water's and methanol's sticking on Si(001), with zero-point terms added, r²SCAN+rVV10 was off by 0.45 eV on average (123% of their mean size), and too low in each. On the same structures the error was 0.27 eV (74%) in HSE06-D3(BJ), 0.33 eV (92%) in rev-vdW-DF2, 0.15 eV (40%) in RPBE. An apparent activation energy of sticking is only a rough measure of the saddle's energy from the gas. No precursor was checked. These checks, and any counts of repeated searches, are from calculations in our DFT code, another code. On our DFT code's structures for 81 cases, VASP's barriers and energies differed from that code's by a mean 0.016 eV in r²SCAN+rVV10 (1.4% of their mean size), by 0.009 eV or less in HSE06-D3(BJ) and RPBE (under 1%), and by 0.031 eV in rev-vdW-DF2 (3%). In the 38 quickest of 64 cases that were repeated whole, r²SCAN+rVV10's values differed by a median 0.013 eV (1%). But three of those searches ended with another path or site, and had values up to fourfold, or 1.5 eV, apart. RPBE has no dispersion term, so can put a state that dispersion binds, as it does a large adsorbed molecule, far too high. The methods' agreement is therefore also counted without it."], "members": [{"member": "Cl (monomer)", "note": "It lies at whichever site of one amorphous patch its own search chose, so a difference from another member can be that of their sites.", "r²SCAN+rVV10": -3.94, "HSE06-D3(BJ)": -3.96, "rev-vdW-DF2": -3.43, "RPBE": -2.02}, {"member": "Me (monomer)", "note": "It lies at whichever site of one amorphous patch its own search chose, so a difference from another member can be that of their sites.", "r²SCAN+rVV10": -2.53, "HSE06-D3(BJ)": -2.44, "rev-vdW-DF2": -2.09, "RPBE": -1.04}], "agreement": {"margin": 0.03, "all methods but RPBE": {"on_each_member's_sign": {"agree": 2, "disagree": 0}, "on_each_pair's_order": {"agree": 1, "disagree": 0}}, "all methods": {"on_each_member's_sign": {"agree": 2, "disagree": 0}, "on_each_pair's_order": {"agree": 1, "disagree": 0}}, "HSE06-D3(BJ) against r²SCAN+rVV10": {"on_each_member's_sign": {"agree": 2, "disagree": 0}, "on_each_pair's_order": {"agree": 1, "disagree": 0}, "mean_difference": 0.035, "mean_absolute_difference_as_percent_of_the_mean_size": 1.7, "mean_absolute_difference_in_changes_between_members_as_percent_of_their_mean_size": 7.8}, "rev-vdW-DF2 against r²SCAN+rVV10": {"on_each_member's_sign": {"agree": 2, "disagree": 0}, "on_each_pair's_order": {"agree": 1, "disagree": 0}, "mean_difference": 0.475, "mean_absolute_difference_as_percent_of_the_mean_size": 14.7, "mean_absolute_difference_in_changes_between_members_as_percent_of_their_mean_size": 5.0}, "RPBE against r²SCAN+rVV10": {"on_each_member's_sign": {"agree": 2, "disagree": 0}, "on_each_pair's_order": {"agree": 1, "disagree": 0}, "mean_difference": 1.7, "mean_absolute_difference_as_percent_of_the_mean_size": 52.7, "mean_absolute_difference_in_changes_between_members_as_percent_of_their_mean_size": 30.5}}}, {"quantity": "the reaction energy, in eV", "methods_and_checks": ["Plane-wave PAW DFT on slabs in VASP 6.6.1, with no zero-point terms. A learned potential proposed the structures, r²SCAN+rVV10 converged them, and any other method is a single point on those. This sort of step missed our check against measurements. Against 2 measured activation energies of water's and methanol's sticking on Si(001), with zero-point terms added, r²SCAN+rVV10 was off by 0.45 eV on average (123% of their mean size), and too low in each. On the same structures the error was 0.27 eV (74%) in HSE06-D3(BJ), 0.33 eV (92%) in rev-vdW-DF2, 0.15 eV (40%) in RPBE. An apparent activation energy of sticking is only a rough measure of the saddle's energy from the gas. No precursor was checked. These checks, and any counts of repeated searches, are from calculations in our DFT code, another code. On our DFT code's structures for 81 cases, VASP's barriers and energies differed from that code's by a mean 0.016 eV in r²SCAN+rVV10 (1.4% of their mean size), by 0.009 eV or less in HSE06-D3(BJ) and RPBE (under 1%), and by 0.031 eV in rev-vdW-DF2 (3%). In the 38 quickest of 64 cases that were repeated whole, r²SCAN+rVV10's values differed by a median 0.013 eV (1%). But three of those searches ended with another path or site, and had values up to fourfold, or 1.5 eV, apart. RPBE has no dispersion term, so can put a state that dispersion binds, as it does a large adsorbed molecule, far too high. The methods' agreement is therefore also counted without it."], "members": [{"member": "Cl (monomer)", "note": "It lies at whichever site of one amorphous patch its own search chose, so a difference from another member can be that of their sites.", "r²SCAN+rVV10": -4.17, "HSE06-D3(BJ)": -4.22, "rev-vdW-DF2": -3.65, "RPBE": -2.44}, {"member": "Me (monomer)", "note": "It lies at whichever site of one amorphous patch its own search chose, so a difference from another member can be that of their sites.", "r²SCAN+rVV10": -4.03, "HSE06-D3(BJ)": -4.03, "rev-vdW-DF2": -3.56, "RPBE": -2.43}], "agreement": {"margin": 0.03, "all methods but RPBE": {"on_each_member's_sign": {"agree": 2, "disagree": 0}, "on_each_pair's_order": {"agree": 1, "disagree": 0}}, "all methods": {"on_each_member's_sign": {"agree": 2, "disagree": 0}, "on_each_pair's_order": {"agree": 0, "disagree": 0, "too_close_to_tell": 1}}, "HSE06-D3(BJ) against r²SCAN+rVV10": {"on_each_member's_sign": {"agree": 2, "disagree": 0}, "on_each_pair's_order": {"agree": 1, "disagree": 0}, "mean_difference": -0.025, "mean_absolute_difference_as_percent_of_the_mean_size": 0.6, "mean_absolute_difference_in_changes_between_members_as_percent_of_their_mean_size": 35.7}, "rev-vdW-DF2 against r²SCAN+rVV10": {"on_each_member's_sign": {"agree": 2, "disagree": 0}, "on_each_pair's_order": {"agree": 1, "disagree": 0}, "mean_difference": 0.495, "mean_absolute_difference_as_percent_of_the_mean_size": 12.1, "mean_absolute_difference_in_changes_between_members_as_percent_of_their_mean_size": 35.7}, "RPBE against r²SCAN+rVV10": {"on_each_member's_sign": {"agree": 2, "disagree": 0}, "on_each_pair's_order": {"agree": 0, "disagree": 0, "too_close_to_tell": 1}, "mean_difference": 1.67, "mean_absolute_difference_as_percent_of_the_mean_size": 40.6, "mean_absolute_difference_in_changes_between_members_as_percent_of_their_mean_size": 92.9}}}]}